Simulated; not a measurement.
{"formula": "ZrFe2SiC", "space_group": "Cmcm", "property": "magnetocrystalline anisotropy and orbital moments", "method": {"name": "r²SCAN with spin–orbit coupling, in the projected form, by second variation, summed by tetrahedra, without the spins' canting", "program": "dft", "known_error": "On 20 ferromagnetic metals in our tests, given their measured structures and orders, it had the measured easy direction for 16 and the anisotropy constant within a factor of two for 10, but another order can reverse its sign. r²SCAN has no unique form for spins that can tilt. On 60 random magnets with small cells, in the DFT code but with smearing, older PAW data and coarser k-meshes, the spin–orbit part in its multicollinear form, which we trust less, differed from the projected form's by a median of 21%, and had the other sign for 6."}, "notes": ["The anisotropy is for 0 K, and includes the dipolar energy. We haven't tested the orbital moments against measurements.", "The remaining notes are on the crystal's structure and ground state.", "r²SCAN puts the magnetic metals Cr, Fe and Co too low in energy beside many of their compounds, so one that has been made can seem unstable, most of all where that element is among its competing phases.", "r²SCAN can give a metal moments that are too large, or that the real one lacks, and can choose the wrong order."], "values": {"anisotropy_constant_MJ_per_m3": 0.68, "anisotropy_energy_meV_per_magnetic_atom": 0.13, "easy_axis": "b", "hard_axis": "c", "direction_is_clear_of_the_k_point_error": true, "orbital_moments_μB": {"spins along b": {"Fe": 0.052}, "spins along a": {"Fe": 0.034}}}, "structure": {"cell": {"a": 3.41, "b": 10.677, "c": 6.883}, "sites": [["Zr", "4c", 0, 0.4622, 0.25], ["Fe", "8f", 0, 0.1649, 0.054], ["Si", "4c", 0, 0.738, 0.25], ["C", "4a", 0, 0, 0]], "relaxed_in": "r²SCAN", "starting_structure": "a calculated one, made by putting other elements into a structure from the Materials Project or the Crystallography Open Database and relaxing it with the learned potential PET-OMat"}, "ground_state": {"method": "r²SCAN", "program": "dft", "energy_above_hull_meV_per_atom": 99, "magnetic_order": "antiferromagnetic"}, "notes_on_the_results": {"notes": ["In the calculated order, spins are parallel out to 2.60 Å, and opposed in all of the Fe–Fe pairs at 2.70 Å and in none at 3.41 Å. The real crystal's pattern can be another.", "Spin–orbit coupling is added to the collinear state by second variation. In r²SCAN the spin moments within atomic spheres are Fe ±1.78 μB.", "The easiest direction is b. Spins along a cost 0.133 meV per magnetic atom more, and along c, the hardest, 0.205. The barrier between the first two is K = 0.68 MJ/m³, to within about 0.02 from the k-points and how they are summed.", "In meV per magnetic atom, the energy along a less that along b is made of +0.137 from spin–orbit coupling in second variation with smearing, +0.009 from removing the smearing and −0.013 from the dipolar fields between the atoms (without a sample's shape). Half the change in each element's spin–orbit energy is Zr +0.011, Fe +0.125, Si +0.000, C −0.002. That splits what two elements cause together equally between them, and would add up to the first part if second order were exact.", "Orbital moments are means over a site's atoms, projected on orthogonalised (Löwdin) atomic orbitals, in second variation, and positive where parallel to the atom's spin.", "The dipolar part is summed over the spin density of the run without spin–orbit coupling. It leaves out each atom's field on itself, taking an atom to be all the points that lie nearest to it. With touching spheres as the atoms, it would be −0.020 meV per magnetic atom, in place of −0.013.", "In its projected form, r²SCAN sees the spin density only along the direction that is being tested, so a tilt of the spins away from that direction has no exchange field. Symmetry lets the spins cant when they lie along some of these directions. The projected form leaves out the energy of that canting, which can exceed the whole anisotropy, and reverse its sign.", "The finest k-mesh has 1,296 points. The directions' energies are summed on it by tetrahedra, which have no smearing but converge more slowly with the k-mesh. The density, the spin and orbital moments and the elements' shares have a Gaussian smearing of 0.1 eV. The PAW data and the cutoff, of 561 eV, are the defaults of the DFT code."]}, "run_times": {"this_property": ["r²SCAN single point (20 atoms, 162 k-points, spin-polarised): 45 s on 8 vCPUs (Intel Xeon).", "NumPy and SciPy, dipolar sum over the spin density: 16 s on 8 vCPUs (Intel Xeon).", "r²SCAN single point with force-theorem magnetic anisotropy, continued from the converged state (20 atoms, 162 k-points, 1,296-point k-mesh for the non-self-consistent bands, spin-polarised): 11 min on 8 vCPUs (Intel Xeon).", "Together these used 98 vCPU-minutes."]}}